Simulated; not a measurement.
{"formula": "Rh3Sn", "space_group": "I4/mmm", "property": "magnetocrystalline anisotropy and orbital moments", "method": {"name": "r²SCAN with spin–orbit coupling, in the projected form, by second variation, summed by tetrahedra", "program": "dft", "known_error": "On 20 ferromagnetic metals in our tests, given their measured structures and orders, it had the measured easy direction for 16 and the anisotropy constant within a factor of two for 10, but another order can reverse its sign. r²SCAN has no unique form for spins that can tilt. On 60 random magnets with small cells, in the DFT code but with smearing, older PAW data and coarser k-meshes, the spin–orbit part in its multicollinear form, which we trust less, differed from the projected form's by a median of 21%, and had the other sign for 6. In the projected form, second variation came within 10% of self-consistent runs for 56 of the 58 of those that had both."}, "notes": ["The anisotropy is for 0 K, and includes the dipolar energy. We haven't tested the orbital moments against measurements.", "An element's sites are numbered as they come in the structure.", "The remaining notes are on the crystal's structure and ground state.", "The magnetic orders were compared without spin–orbit coupling, which is strong on Rh, and can change which is lowest."], "caution": "The crystal's structure or ground state is in some doubt; see the notes after the results.", "values": {"anisotropy_constant_MJ_per_m3": -0.93, "anisotropy_energy_meV_per_magnetic_atom": -0.12, "easy_plane_at_right_angles_to": "c", "direction_is_clear_of_the_k_point_error": true, "spin_magnetisation_T": 0.16, "orbital_moments_μB": {"spins along c": {"Rh1": 0.074, "Rh2": 0.002}, "spins along a": {"Rh1": 0.032, "Rh2": 0.009}}}, "structure": {"cell": {"a": 3.996, "c": 7.579}, "sites": [["Rh", "2a", 0, 0, 0], ["Rh", "4d", 0, 0.5, 0.25], ["Sn", "2b", 0, 0, 0.5]], "relaxed_in": "r²SCAN", "starting_structure": "a calculated one from the Materials Project"}, "ground_state": {"method": "r²SCAN", "program": "dft", "energy_above_hull_meV_per_atom": 21, "magnetic_order": "ferromagnetic"}, "notes_on_the_results": {"notes": ["Spin–orbit coupling is added to the collinear state by second variation. In r²SCAN the spin moments within atomic spheres are Rh1 0.44, Rh2 0.23 μB.", "The spins lie in the plane at right angles to c. Along c they cost 0.118 meV per magnetic atom more, so K = −0.93 MJ/m³, to within about 0.10 from the k-points and how they are summed.", "In meV per magnetic atom, the energy along a less that along c is made of −0.098 from spin–orbit coupling in second variation with smearing, −0.020 from removing the smearing and +0.000 from the dipolar fields between the atoms (without a sample's shape). Half the change in each element's spin–orbit energy is Rh −0.115, Sn +0.012. That splits what two elements cause together equally between them, and would add up to the first part if second order were exact.", "Orbital moments are means over a site's atoms, projected on orthogonalised (Löwdin) atomic orbitals, in second variation, and positive where parallel to the atom's spin.", "The anisotropy field 2|K|/M would be 14.4 T, but no field, magnetic hardness or energy product is given as a value where μ₀M is under 0.2 T.", "The dipolar part is summed over the spin density of the run without spin–orbit coupling. It leaves out each atom's field on itself, taking an atom to be all the points that lie nearest to it.", "In its projected form, r²SCAN sees the spin density only along the direction that is being tested, so a tilt of the spins away from that direction has no exchange field.", "The finest k-mesh has 16,200 points. The directions' energies are summed on it by tetrahedra, which have no smearing but converge more slowly with the k-mesh. The density, the spin and orbital moments and the elements' shares have a Gaussian smearing of 0.1 eV. The PAW data and the cutoff, of 495 eV, are the defaults of the DFT code.", "The remaining notes are on the crystal's structure and ground state.", "The crystal lies 21 meV per atom above another structure of this formula, one from our own calculations in space group I4/mmm too but with its atoms arranged differently.", "DFT often gives a metal weak moments that the real one lacks, so this one's may not be real."]}, "run_times": {"this_property": ["r²SCAN single point (4 atoms, 600 k-points, spin-polarised): 12 s on 4 vCPUs (Intel Xeon).", "NumPy and SciPy, dipolar sum over the spin density: 2 s on 4 vCPUs (Intel Xeon).", "r²SCAN single point with force-theorem magnetic anisotropy, continued from the converged state, 2 runs (4 atoms, 600 k-points, spin-polarised): 83 s (4,800-point k-mesh for the non-self-consistent bands) and 2.4 min (16,200-point k-mesh for the non-self-consistent bands) on 4 vCPUs (Intel Xeon).", "Together these used 16 vCPU-minutes."]}}